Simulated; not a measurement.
{"formula": "Co2NiCu", "space_group": "R3m", "property": "magnetic moments under pressure", "method": {"name": "r²SCAN, from cells of slightly less and more volume with the shape and atoms relaxed, at 0 K", "program": "dft", "known_error": "In our tests of r²SCAN on three strongly magnetic metals, the net moment's fall with pressure was within 12% of the measured one in two of them, but three times too small in YFe₂, and in 29 crystals whose d ln m/d ln V was 1 or more, another meta-GGA found no magnetic order in half, and typically differed by a factor of two in the rest."}, "notes": ["The remaining notes are on the crystal's structure and ground state.", "r²SCAN puts the magnetic metals Cr, Fe and Co too low in energy beside many of their compounds, so one that has been made can seem unstable, most of all where that element is among its competing phases.", "r²SCAN can give a metal moments that are too large, or that the real one lacks, and can choose the wrong order."], "caution": "The crystal's structure or ground state is in some doubt; see the notes after the results.", "values": {"log_moment_slope_with_log_volume": 0.57, "hydrostatic_bulk_modulus_GPa": 202}, "structure": {"cell": {"a": 2.477, "c": 24.478}, "sites": [["Co", "3a", 0, 0, 0], ["Co", "3a", 0, 0, 0.2529], ["Ni", "3a", 0, 0, 0.5041], ["Cu", "3a", 0, 0, 0.7529]], "relaxed_in": "r²SCAN", "starting_structure": "a calculated one from the Alexandria database"}, "ground_state": {"method": "r²SCAN", "program": "dft", "energy_above_hull_meV_per_atom": 71, "magnetic_order": "antiferromagnetic", "kind_of_order_is_decided_in_this_method": false}, "notes_on_the_results": {"notes": ["With 2% less and more volume (steps of 0.02 in ln V), and the shape and atoms relaxed, in the same magnetic order, the pressure changes by +4.25 and −3.84 GPa, which is a bulk modulus of 202 GPa. Each 1% of volume changes a by 0.33% and c by 0.35%.", "The integral of the spin density's size, which is 1.24 μB per atom, changes by −1.13% when squeezed and by +1.14% when stretched, so d ln m/d ln V is 0.57.", "The remaining notes are on the crystal's structure and ground state.", "The magnetic order is undecided, since the lowest states are too close to rank with confidence."]}, "run_times": {"this_property": ["r²SCAN relaxation in a fixed cell, 5 runs (8 atoms, 1,024 k-points, spin-polarised): from 18 s (1 step) to 24 s (3 steps) on 16 vCPUs, summing to 1.7 min."]}}